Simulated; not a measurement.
{"formula": "Pd7Cu2Zn2", "space_group": "C2/m", "property": "Bader charges", "method": {"name": "r²SCAN, with Bader's analysis of the density", "program": "our DFT code", "known_error": "In our tests on over 100 crystals, our DFT code's and VASP's mean charges of an element differed by 0.01 e in the median, and by about 0.3 e at most, in perchlorates, where our DFT code's match a calculation with all the electrons."}, "notes": ["Sites are numbered by element in the order of the structure's list, and are given only where an element's atoms differ by 0.05 e or more.", "A Bader charge is not an oxidation state: in a salt it's usually smaller, and in an alloy it also counts how the atoms share the space.", "Our own script averages the atoms' charges, and gives any maximum of the density on a bond between two like atoms of a non-metal or metalloid to those atoms.", "Electrons between the atoms, as in an electride, count as an atom's unless the density has a maximum there."], "values": {"mean_charges_e": {"Pd": -0.2, "Cu": 0.21, "Zn": 0.49}, "charges_of_unlike_sites_e": {"Pd1": -0.15, "Pd2": -0.2, "Pd3": -0.21}, "mean_basin_volumes_Å3": {"Pd": 16.1, "Cu": 11.3, "Zn": 10.5}}, "structure": {"cell": {"a": 6.564, "b": 7.428, "c": 6.602, "beta": 104.11}, "sites": [["Pd", "2a", 0, 0, 0], ["Pd", "4i", 0.1601, 0, 0.4178], ["Pd", "8j", 0.2193, 0.3114, 0.1922], ["Cu", "4h", 0, 0.3129, 0.5], ["Zn", "4i", 0.3935, 0, 0.1574]], "relaxed_in": "r²SCAN", "starting_structure": "a calculated one from the Alexandria database"}, "ground_state": {"method": "r²SCAN", "program": "our DFT code", "energy_above_hull_meV_per_atom": 88, "magnetic_order": "none"}, "run_times": {"this_property": ["Our DFT code, r²SCAN single point with Bader charges (11 atoms, 600 k-points): 22 s on 16 vCPUs (Intel Xeon)."]}}